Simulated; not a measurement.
{"formula": "CrS2", "space_group": "P6_3/mmc", "property": "one free layer's structure and bands, and the energy to peel it off the crystal", "method": {"name": "r²SCAN+rVV10, with HSE06 for the gap that is marked so", "program": "dft", "known_error": "Layers with moments or a Hubbard U are all but untested against measurement, and in our tests of r²SCAN+rVV10 on others its exfoliation energies lay within the wide scatter of measurements for three crystals and 35% under the one measurement for a fourth, the gaps of 11 monolayers were on average a fifth narrower than tunnelling spectra give on a substrate (which itself narrows them), and the ionisation energies of three dichalcogenides were within 0.15 eV of the usual values on a substrate, so that with the narrow gaps their affinities came out 0.4 to 0.6 eV too large, while wide-gap BN's ionisation energy was 1.5 eV too small. Those tests were all without HSE06."}, "notes": ["The gap is called direct or indirect in the zone of the layer's magnetic cell.", "X lies along the layer's a, and Y along its b.", "Here k is in the reciprocal vectors of the layer's cell.", "The layer's values leave out spin–orbit coupling.", "The free layer keeps the order of spins that it has within the crystal, and no other was tried.", "The crystal's spins or orbitals distort it. The bulk structure given here averages that out, but the layer keeps it, and its strain and contacts are counted from the distorted crystal.", "The shortest contact between the crystal's layers is S–S.", "The layer was relaxed with about 14 Å of vacuum between its images, keeping its symmetry, and wasn't tested for distortions or unstable vibrations. Its cell is converged to about 0.3% by its stress, with any steps made between relaxations in fixed cells.", "The space group and the ground state are the bulk crystal's, as are the sizes of the errors in the later notes, though their warnings about the method hold for the layer too.", "The remaining notes are on the crystal's structure and ground state.", "Without a U, the gap in r²SCAN+rVV10 of a compound with moments on an open d shell can be several times too narrow.", "r²SCAN+rVV10 can choose the wrong magnetic order, or give one to a crystal that really has none."], "caution": "Some of these results are doubtful; see the notes after them.", "values": {"exfoliation_energy_meV_per_Å2": 21.1, "exfoliation_energy_meV_per_atom": 59, "exfoliation_energy_from_a_better_stacking_meV_per_Å2": 22.0, "layer_band_gap_eV": 0.8, "layer_gap_is_direct": null, "layer_least_direct_gap_eV": 0.86, "layer_least_direct_gap_at": "a point 0.8 of the way from Γ to Y", "layer_band_gap_hse06_eV": 1.17, "layer_ionisation_energy_eV": 6.35, "layer_electron_affinity_eV": 5.55, "layer_magnetic_order": "antiferromagnetic", "layer_thickness_between_outermost_nuclei_Å": 2.91, "layer_strain_when_freed_percent": -0.2, "layer_spacing_in_the_crystal_Å": 6.08, "shortest_contact_between_layers_Å": 3.64}, "structure": {"free_layer": {"layer_group_in_its_standard_setting": "cm2m", "cell": {"a": 5.359, "b": 6.237, "gamma": 90.0}, "columns": ["element", "x", "y", "height_Å", "moment_within_its_sphere_μB"], "atoms": [["Cr", 0.082, 0.0, 0.0, 1.54], ["Cr", 0.082, 0.5, 0.0, -1.54], ["Cr", 0.582, 0.25, 0.0, 1.54], ["Cr", 0.582, 0.75, 0.0, -1.54], ["S", 0.4165, 0.0, -1.456, -0.05], ["S", 0.4165, 0.5, -1.456, 0.05], ["S", 0.9165, 0.25, -1.456, -0.05], ["S", 0.9165, 0.75, -1.456, 0.05], ["S", 0.4165, 0.0, 1.456, -0.05], ["S", 0.4165, 0.5, 1.456, 0.05], ["S", 0.9165, 0.25, 1.456, -0.05], ["S", 0.9165, 0.75, 1.456, 0.05]], "relaxed_in": "r²SCAN+rVV10"}, "bulk_crystal": {"cell": {"a": 3.113, "c": 12.157}, "sites": [["Cr", "2b", 0, 0, 0.25], ["S", "4f", "1/3", "2/3", 0.1305]], "relaxed_in": "r²SCAN+rVV10", "starting_structure": "a calculated one from the Alexandria database"}}, "ground_state": {"method": "r²SCAN+rVV10", "program": "dft", "energy_above_hull_meV_per_atom": 179, "magnetic_order": "antiferromagnetic"}, "notes_on_the_results": {"notes": ["By an estimate from runs of rigid layers, the crystal would gain 0.9 meV/Å² by sliding its layers to another stacking.", "The layer's gap comes out indirect, with its valence top at a point 0.6 of the way from Γ to Y and its conduction bottom at a point near k = (0.23, 0.5), but by under 0.1 eV, too little for the method to settle.", "In HSE06, by the DFT code, at the same positions and without spin–orbit coupling, the layer's gap is 1.17 eV. The crystal's gap in HSE06 is 0.96 eV.", "The cell given is the layer's magnetic one, with 4 times the area of its chemical cell.", "The remaining notes are on the crystal's structure and ground state.", "Another structure of this formula, one from the Materials Project in space group P-3m1, lies 58 meV per atom below the crystal.", "A non-collinear magnetic order, of which none was calculated, is likely to be lower.", "In its magnetic order, a distortion strains the crystal by up to 0.4%, which is averaged out in the structure that is given."]}, "run_times": {"this_property": ["r²SCAN+rVV10 single point, 5 runs (24 atoms, 90 k-points, spin-polarised): 14 to 25 s each on 16 vCPUs (AMD EPYC), summing to 93 s.", "r²SCAN+rVV10 single point, 2 runs (12 atoms, 30 k-points, spin-polarised, cell with vacuum): 19 to 25 s each on 4 vCPUs (AMD EPYC).", "r²SCAN+rVV10 relaxation in a fixed cell, 4 runs (12 atoms, 30 k-points, spin-polarised, cell with vacuum): from 9 s (3 steps) to 12 s (4 steps) on 16 vCPUs (AMD EPYC), summing to 42 s.", "r²SCAN+rVV10 single point with band energies, 2 runs (12 atoms, 30 k-points, spin-polarised, cell with vacuum): 17 s (bands at 36 k-points) and 20 s (bands at 67 k-points) on 16 vCPUs (AMD EPYC).", "HSE06 single point with band energies, 2 runs (spin-polarised): 38 s (12 atoms, 12 k-points, bands at 3 k-points, cell with vacuum) and 76 s (24 atoms, 18 k-points, bands at 5 k-points) on 16 vCPUs (AMD EPYC).", "PBEsol+U single point, 5 runs (spin-polarised): from 7 s to 16 s (both of those: 24 atoms, 8 k-points) on 4 vCPUs (AMD EPYC), summing to 52 s.", "HSE06 single point, 2 runs (spin-polarised): 25 s (12 atoms, 12 k-points, cell with vacuum) and 43 s (24 atoms, 18 k-points) on 16 vCPUs (AMD EPYC).", "PBEsol+U search for the lowest filling of the orbitals (24 atoms, 8 k-points, spin-polarised, light settings): 12 s on 4 vCPUs (AMD EPYC).", "Together these used 1.7 vCPU-hours."]}}